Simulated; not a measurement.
{"material": "amorphous Ge₂₀In₂₀Te₆₀", "nominal_atomic_percent": {"Ge": 20.0, "In": 20.0, "Te": 60.0}, "how_its_cells_were_made": "A learned potential (a NEP) cooled 6 melts of about 100 atoms (starting temperature 1200 K) at 0.7 to 2.1 K/ps, under 0.3 GPa, and another, PET-MAD, annealed them. VASP, in r²SCAN+rVV10 without spin, then relaxed each glass's atoms and volume at 0 K. The melts were cooled under a load, which was chosen to bring six trial glasses near their measured densities. So fast a quench leaves more disorder than a real glass has, and the composition may really crystallise or unmix.", "cell": "Number 1 of 6. One cell's values scatter about the glass's.", "atoms_in_the_cell": {"Ge": 20, "In": 20, "Te": 60}, "structure": {"method": "A learned potential's quench, last relaxed in r²SCAN+rVV10 by our DFT code.", "cubic_cell_side_angstrom": 14.966, "positions_angstrom": {"Ge": [[2.62, 3.22, 4.89], [10.82, 5.95, 14.48], [3.17, 4.81, 13.27], [7.98, 4.16, 6.72], [9.93, 14.85, 7.07], [14.04, 8.08, 14.31], [3.86, 2.99, 2.58], [5.84, 0.15, 6.02], [14.74, 13.35, 0.26], [5.76, 10.51, 0.06], [12.96, 8.59, 7.21], [7.1, 5.45, 14.41], [12.42, 13.97, 14.55], [0.96, 2.36, 8.33], [2.51, 3.37, 10.01], [5.66, 9.79, 12.64], [1.62, 10.3, 13.34], [5.3, 2.02, 0.45], [6.27, 10.54, 6.72], [0.92, 6.38, 5.37]], "In": [[8.63, 8.15, 11.49], [4.76, 7.23, 5.09], [11.43, 7.61, 3.27], [4.25, 12.03, 3.39], [14.07, 4.66, 1.76], [5.41, 13.17, 11.46], [14.2, 1.04, 2.94], [2.78, 11.03, 7.51], [2.79, 6.64, 1.58], [9.1, 9.6, 0.89], [14.56, 11.87, 3.89], [9.16, 7.73, 7.01], [2.56, 0.22, 12.73], [13.24, 12.11, 8.27], [0.4, 6.91, 10.18], [9.76, 1.43, 14.36], [8.5, 1.59, 4.04], [11.15, 0.24, 10.87], [11.9, 1.84, 6.94], [9.04, 12.56, 13.0]], "Te": [[8.22, 1.44, 8.39], [14.1, 7.37, 2.53], [10.61, 13.08, 9.09], [2.45, 1.16, 6.49], [10.48, 14.24, 1.24], [14.58, 10.95, 1.27], [13.3, 5.49, 13.79], [11.83, 9.32, 9.35], [3.07, 5.89, 10.41], [14.56, 9.13, 11.73], [6.2, 10.16, 4.15], [9.18, 6.2, 9.45], [1.42, 2.82, 12.37], [4.78, 2.1, 9.78], [12.49, 1.27, 13.13], [7.77, 12.21, 0.54], [5.21, 12.64, 7.8], [9.82, 5.78, 1.9], [10.71, 3.15, 4.79], [11.8, 12.06, 12.86], [5.66, 3.46, 13.16], [13.45, 4.88, 10.1], [1.8, 7.53, 14.05], [4.94, 14.74, 3.49], [4.56, 8.74, 7.7], [6.61, 5.21, 8.97], [12.35, 2.51, 1.43], [3.5, 10.48, 11.35], [7.56, 6.48, 5.12], [10.61, 8.47, 13.6], [14.9, 3.35, 4.41], [10.51, 2.64, 9.4], [11.68, 6.63, 6.01], [8.73, 10.37, 7.52], [4.75, 14.56, 14.33], [1.37, 14.9, 1.57], [0.56, 13.19, 12.75], [6.18, 2.89, 5.11], [14.46, 0.74, 9.74], [5.16, 5.37, 2.44], [8.33, 13.91, 5.14], [7.87, 2.37, 1.33], [7.64, 10.84, 11.13], [6.64, 8.32, 1.12], [0.56, 8.14, 7.48], [3.14, 5.23, 6.59], [10.5, 10.19, 3.15], [14.08, 4.11, 7.47], [2.03, 12.39, 5.15], [2.34, 8.24, 3.88], [3.24, 14.73, 9.95], [12.74, 14.02, 4.23], [0.88, 11.82, 9.4], [6.07, 7.18, 12.32], [8.45, 0.2, 12.1], [12.68, 10.77, 5.8], [9.33, 4.37, 13.04], [13.91, 14.76, 6.99], [3.38, 11.03, 0.89], [1.82, 4.0, 0.94]]}}, "density": {"method": "The volume that VASP's r²SCAN+rVV10 gave after the learned potential's quench.", "known_error": "It was about 4% under the measured density in 32 chalcogenide glasses and films.", "g_per_cm3": 5.65}, "thermal_conductivity": {"method": "Calculated by the harmonic theory of Allen and Feldman, in r²SCAN+rVV10 without spin, by our plane-wave PAW DFT code. That relaxed the cell's atoms again at its volume, to 0.003 eV/Å, and found its force constants by perturbation theory, at 300 eV and Γ. They were interpolated to 4×4×4 wavevectors, with the long-ranged forces of the Born charges. A mode's diffusivity sums its couplings to the others by the heat flux, and we gave that sum's delta function a Gaussian's standard deviation of 0.3 meV, which is four spacings of the lower half of the modes. The modes have Bose–Einstein statistics, and the structure is frozen at every temperature. Anharmonicity, the long free paths of sound waves, any electrons' heat and a film's interfaces are left out.", "known_error": "It usually reads low, and it failed its check on changes. For about 35 chalcogenide glasses and films at room temperature, it gave a median of about 0.75 of the measured value, and 0.6 to 1.15 for eight in ten. Most bulk selenides read about 0.7, as did Ge₂Sb₂Te₅, the best-measured film, while one laboratory's films and two Te-rich glasses mostly read high. It followed the changes among bulk Ge–Ga–Se glasses, but among like tellurides it did worse than assuming none. Other temperatures are unchecked, and many such glasses soften or crystallise below 600 K.", "at_300_k_w_per_m_k": 0.14, "along_x_y_and_z_at_300_k_w_per_m_k": [0.139, 0.137, 0.143], "by_temperature_w_per_m_k": {"100 K": 0.131, "150 K": 0.136, "200 K": 0.138, "250 K": 0.139, "300 K": 0.14, "400 K": 0.14, "500 K": 0.141, "600 K": 0.141}}, "dielectric_response": {"method": "Perturbation theory in r²SCAN+rVV10 by our DFT code, on one shifted k-point, with the ions' part from the harmonic modes at Γ. One soft mode can dominate that part in a cell.", "known_error": "These weren't checked against measurements, and defect levels in a quenched cell's gap can inflate them. In 99 chalcogenide cells the electronic constant was a median 6% above that of a method in VASP, and the static one 9%. In this cell, the program warned that the k-points may be too few for this response.", "electronic_dielectric_constant": 15.9, "static_dielectric_constant": 80.5, "mean_born_charges_e": {"Ge": 2.19, "In": 2.96, "Te": -1.72}}, "notes_on_the_results": {"remarks": ["2 of the 6 melts showed Bragg peaks at first, and ended amorphous only when cooled again, faster."]}, "run_times": ["r²SCAN+rVV10 relaxation, perturbation theory with a field and Allen–Feldman sums in our DFT code (100 atoms): 2,860 s on 16 vCPUs (AMD EPYC)."]}